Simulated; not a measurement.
{"formula": "BaBPO5", "space_group": "P3_221", "property": "large polarons", "method": {"name": "r²SCAN, by Fröhlich's model and Feynman's solution of it, from the band masses, the Born charges and the vibrations at Γ", "program": "dft", "known_error": "In our tests on six simple semiconductors and halides, the electrons' coupling lay within 20% of the value that follows from measurements in five (listed by Devreese, arXiv:cond-mat/0004497) and was half of it in CuCl (whose measured phonon we took from memory), and holes, edges of d or f bands and compounds of Pb, Bi or Po weren't tested."}, "notes": ["Masses are in electron masses, at the polar phonons' energy from each band edge, and α is the Fröhlich coupling. The model leaves out short-range forces, which can trap a carrier whatever its α.", "The remaining notes are on the crystal's structure and ground state.", "The gap in r²SCAN is typically 20 to 30% too narrow, by our tests."], "caution": "Some of these results are doubtful; see the notes after them.", "values": {"electron_frohlich_coupling": 2.82, "electron_polaron_binding_meV": 162, "electron_polaron_mass_m_e": 0.88, "hole_frohlich_coupling": 5.82, "hole_polaron_binding_meV": null, "hole_polaron_mass_m_e": null, "mean_longitudinal_polar_phonon_meV": 55}, "structure": {"cell": {"a": 7.136, "c": 6.996}, "sites": [["Ba", "3a", 0.3939, 0, "2/3"], ["B", "3a", 0.9068, 0, "2/3"], ["P", "3b", 0.389, 0, "1/6"], ["O", "3b", 0.9596, 0, "1/6"], ["O", "6c", 0.1391, 0.3217, 0.9632], ["O", "6c", 0.1432, 0.5702, 0.7006]], "relaxed_in": "r²SCAN", "starting_structure": "a measured one from the Crystallography Open Database"}, "ground_state": {"method": "r²SCAN", "program": "dft", "energy_above_hull_meV_per_atom": 0, "magnetic_order": "none"}, "notes_on_the_results": {"notes": ["ε∞ is 2.76 and ε₀ is 7.82, and 1/ε∞ − 1/ε₀, as a mean over directions, is 0.234. The longitudinal polar modes that screen most lie between 21 and 151 meV. One mean stands for them only roughly.", "Electrons, at Γ: the conductivity mass is 0.49, and α uses ⟨√m⟩² = 0.49. Summed over the polar modes, α is 2.82, and with a mean phonon of 55 meV the length √(ħ/2mω) is 11.8 Å. The polaron is bound by 162 meV, and its mass is 0.88.", "Holes, at Γ: the conductivity mass is 1.8, and α uses ⟨√m⟩² = 2.1. Summed over the polar modes, α is 5.82, and with a mean phonon of 55 meV the length √(ħ/2mω) is 5.8 Å. The polaron is bound by 353 meV, and its mass is 20. With the band's anisotropy, the coupling is taken to add to the polaron's mass as α = 6.70 would in a round band. By direction and band, the masses run from about 0.93 to 3.7 or more, so one mass stands for them only roughly. The polaron's binding and mass count as no value, since so strongly coupled a carrier may well trap itself and hop, which a large polaron's model doesn't describe."]}, "run_times": {"this_property": ["r²SCAN DFPT Γ-point phonons, permittivity and Born charges with their ground state (24 atoms, 48 k-points): 6.2 min on 16 vCPUs (AMD EPYC).", "r²SCAN single point with band energies (24 atoms, 48 k-points, bands at 56 k-points): 11 s on 16 vCPUs (AMD EPYC).", "r²SCAN single point with band energies, 3 runs (24 atoms, 48 k-points): from 34 s (bands at 3 k-points) to 41 s (bands at 15 k-points) on 4 vCPUs (Intel Xeon), summing to 1.9 min.", "Together these used 1.8 vCPU-hours."]}}